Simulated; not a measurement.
{"formula": "RbK2BiCl6", "space_group": "R3", "property": "band gap", "method": {"name": "HSE06, without phonons or spin–orbit coupling, but for the values that name the coupling", "program": "dft", "known_error": "In our tests on 56 compounds of Tl, Pb or Bi, HSE06 without spin–orbit coupling missed the measured gap by 0.5 eV on average, and was usually too wide."}, "notes": ["The change that spin–orbit coupling makes to the gap is from HSE06 made self-consistent with it.", "In our tests on 16 gaps under 4 eV, HSE06 with the coupling was 0.2 eV narrower than measured on average, and it can be 1 eV narrower in an ionic crystal.", "Coordinates of k are in the reciprocal axes of the conventional cell."], "caution": "The crystal's structure or ground state is in some doubt; see the notes after the results.", "structure": {"cell": {"a": 7.753, "c": 19.614}, "sites": [["Rb", "3a", 0, 0, 0], ["K", "3a", 0, 0, 0.2089], ["K", "3a", 0, 0, 0.7227], ["Bi", "3a", 0, 0, 0.5128], ["Cl", "9b", -0.0026, 0.7286, 0.5998], ["Cl", "9b", 0.0486, 0.3436, 0.1085]], "relaxed_in": "r²SCAN+rVV10", "starting_structure": "a calculated one from the Alexandria database"}, "values": {"band_gap_eV": 5.22, "gap_type": "direct", "valence_top_at": "zone-boundary point k = (0, 0, 1.5)", "conduction_bottom_at": "zone-boundary point k = (0, 0, 1.5)", "least_direct_gap_eV": 5.22, "band_gap_with_spin_orbit_eV": 4.01, "gap_type_with_spin_orbit": "indirect, but nearly direct", "least_direct_gap_with_spin_orbit_eV": 4.03}, "ground_state": {"method": "r²SCAN+rVV10", "program": "dft", "energy_above_hull_meV_per_atom": 45, "band_gap_eV": 4.65, "band_gap_with_spin_orbit_eV": 3.47, "magnetic_order": "none"}, "notes_on_the_results": {"notes": ["The remaining notes are on the crystal's structure and ground state.", "Another structure of this formula, one built by analogy with a form of CsK₂BiCl₆, in space group C2/c, lies 40 meV per atom below the crystal."]}, "run_times": {"this_property": ["HSE06 single point with band energies, 2 runs (10 atoms, 16 k-points): 18 s (bands at 2 k-points) and 25 s (bands at 4 k-points) on 16 vCPUs (Intel Xeon).", "HSE06+SOC single point with band energies (10 atoms, 16 k-points, bands at 2 k-points): 2.9 min on 16 vCPUs (Intel Xeon).", "Together these used 58 vCPU-minutes."]}}